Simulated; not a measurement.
{"formula": "LaCu2O4", "space_group": "C2/c", "property": "lattice thermal conductivity", "of": {"temperature_K": 600}, "method": {"name": "the phonons' Boltzmann equation with three-phonon, four-phonon and isotope scattering but none by spins, and wave-like tunnelling between branches, on forces from r²SCAN", "program": "The DFT code, phono3py 4.13 and FourPhonon 1.3, with our own scripts for the force constants", "known_error": "In our test of r²SCAN near 300 K on 44 crystals that are bonded in three dimensions, it lay typically 13% above single crystals' measured values and 50% above polycrystals', and one in ten was off by a factor of 2. None of those was a metal or a magnet, or held hydrogen."}, "notes": ["The crystal is taken as perfectly ordered, and any mixing of its elements on one kind of site, as in a solid solution, would usually lower the conductivity, and greatly if their masses differ widely.", "The conductivity is a mean over directions, for the perfect lattice as it is at 0 K, whether or not that survives to this temperature.", "The force constants were fitted to the forces in 98 randomly displaced supercells, with Born charges found by perturbation theory with PBEsol+U, on the crystal as relaxed in that, with a U of 7 eV on Cu.", "The forces are those of the antiferromagnetic state that was calculated, at 0 K. Heat that the spins carry is left out, and so is their scattering of phonons. That scattering would lower the lattice's part, above all where the spins are disordered. In our test at 300 K, MnF₂, MnO and MnTe, and NiO and Fe₂O₃ with a U, came out at 0.7 to 1.4 times their measured conductivities, but Cr₂O₃ at 3.4 times.", "The strongest bonds set the cubic forces' share, which says little of a loosely held atom.", "The carriers' medians are weighted by the heat that each mode carries, and that of the free path needn't be the product of the other two. These medians follow whichever modes still carry the heat, so more scattering can raise them.", "Branches are counted from the lowest at each wavevector.", "The phonons' mesh has 630 wavevectors, and a listed mode's share of the heat is that of all its equivalent wavevectors together. The modes nearest Γ also stand for the longer waves that the mesh misses, so their shares, and those of the lowest frequencies, depend on the mesh.", "Tunnelling between branches is in the conductivity, and is left out of the shares of the heat and of the medians.", "The grains' walls are taken to scatter every phonon. The values by axis within one grain have the bulk crystal's tunnelling.", "An element's sites are numbered in the order in which the structure lists them.", "The heat capacity and the diffusivity too are the vibrations' alone.", "Wavevectors q are in the reciprocal axes of the conventional cell.", "The remaining notes are on the crystal's structure and ground state.", "r²SCAN can choose the wrong magnetic order, or give one to a crystal that really has none."], "caution": "The crystal's structure or ground state is in some doubt; see the notes after the results.", "values": {"conductivity_W_per_m_K": 5.7, "conductivity_by_axis_W_per_m_K": {"a": 5.6, "b": 6.4, "c": 5.6}, "principal_conductivities_W_per_m_K": [5.0, 5.7, 6.4], "isotopically_pure_conductivity_W_per_m_K": 5.7, "conductivity_in_100_nm_grains_W_per_m_K": 4.1, "conductivity_by_axis_within_one_100_nm_grain_W_per_m_K": {"a": 4.0, "b": 4.7, "c": 4.0}, "frequency_below_which_heat_is_carried_in_100_nm_grains_cm-1": {"50%": 73, "90%": 204}, "percent_of_heat_by_the_lowest_three_branches_in_100_nm_grains": 71, "lattice_thermal_diffusivity_mm2_per_s": 1.8, "isochoric_heat_capacity_MJ_per_m3_K": 3.24, "heat_carriers": {"median_free_path_nm": 31, "median_speed_km_per_s": 2.9, "median_lifetime_ps": 9.3, "percent_of_heat_capacity_that_carries_half_the_heat": 0.81}, "frequency_below_which_heat_is_carried_cm-1": {"50%": 62, "90%": 158}, "percent_of_heat_by_frequency_cm-1": {"0 to 50": 36, "50 to 100": 39, "100 to 150": 13, "150 to 200": 4, "200 to 250": 2, "250 to 300": 1, "over 300": 4}, "percent_of_heat_by_branch": {"1": 30, "2": 23, "3": 26, "4": 4, "5": 2, "6": 2, "7 to 42": 13}, "modes_that_carry_the_most_heat": [{"branch": 3, "at": "q = (0, 1/5, 0)", "equivalent_wavevectors": 2, "frequency_cm-1": 50, "speed_km_per_s": 7.1, "lifetime_ps": 19, "percent_of_heat": 2.5}, {"branch": 3, "at": "q = (1/7, 1/5, −1/9)", "equivalent_wavevectors": 4, "frequency_cm-1": 60, "speed_km_per_s": 6.3, "lifetime_ps": 12, "percent_of_heat": 2.2}, {"branch": 3, "at": "q = (1/7, 0, 0)", "equivalent_wavevectors": 2, "frequency_cm-1": 45, "speed_km_per_s": 5.5, "lifetime_ps": 23, "percent_of_heat": 2.1}, {"branch": 3, "at": "q = (1/7, 1/5, 0)", "equivalent_wavevectors": 4, "frequency_cm-1": 63, "speed_km_per_s": 6.0, "lifetime_ps": 11, "percent_of_heat": 2.0}, {"branch": 1, "at": "q = (1/7, 0, 0)", "equivalent_wavevectors": 2, "frequency_cm-1": 19, "speed_km_per_s": 3.7, "lifetime_ps": 45, "percent_of_heat": 1.9}, {"branch": 3, "at": "q = (0, 1/5, 1/9)", "equivalent_wavevectors": 4, "frequency_cm-1": 66, "speed_km_per_s": 6.0, "lifetime_ps": 11, "percent_of_heat": 1.8}, {"branch": 3, "at": "q = (1/7, 0, −1/9)", "equivalent_wavevectors": 2, "frequency_cm-1": 39, "speed_km_per_s": 5.8, "lifetime_ps": 22, "percent_of_heat": 1.8}, {"branch": 3, "at": "q = (0, 0, 1/9)", "equivalent_wavevectors": 2, "frequency_cm-1": 47, "speed_km_per_s": 5.4, "lifetime_ps": 20, "percent_of_heat": 1.6}], "heat_capacity_weighted_anharmonic_linewidth_percent_of_frequency": 2.6, "cubic_forces_at_classical_thermal_displacements_percent_of_harmonic": 24, "four_phonon_percent_of_heat_carrying_phonons_scattering": 6, "tunnelling_percent_of_conductivity": 8}, "structure": {"cell": {"a": 8.201, "b": 9.746, "c": 5.843, "beta": 133.87}, "sites": [["La", "4e", 0, 0.3754, 0.25], ["Cu", "4a", 0, 0, 0], ["Cu", "4c", 0.25, 0.25, 0], ["O", "8f", 0.1504, 0.1757, 0.1761], ["O", "8f", 0.2261, 0.4221, 0.1117]], "relaxed_in": "r²SCAN", "starting_structure": "a calculated one from the Materials Project"}, "ground_state": {"method": "r²SCAN", "program": "dft", "energy_above_hull_meV_per_atom": 0, "magnetic_order": "antiferromagnetic", "kind_of_order_is_decided_in_this_method": false}, "notes_on_the_results": {"notes": ["The direction of the lowest principal value lies 22° from the normal to a and b.", "The conductivity would be 6% higher without four-phonon scattering, and unchanged in the relaxation-time approximation.", "Our own correction for the longest sound waves, which phono3py's mesh samples poorly, gives 13% of the conductivity.", "Tunnelling isn't calculated again for the mean values without four-phonon scattering, with one isotope of each element and in grains, but is held at 0.46 W/(m K).", "By the fitted force constants, the lowest optical mode at Γ is 132 cm⁻¹, with 60% of its kinetic energy on Cu (36% on Cu1 and 24% on Cu2) and 30% on La; and the lowest mode of the waves that double the cell, at q = (1/2, 1/2, 1/2), is 67 cm⁻¹, with 67% of its kinetic energy on La, 17% on O and 16% on Cu (16% on Cu1).", "A separate calculation of its harmonic spectrum, by frozen waves, found no imaginary mode at its own wavevectors.", "The remaining notes are on the crystal's structure and ground state.", "The magnetic order is undecided, since the lowest states are too close to rank with confidence.", "Without a U, the gap in r²SCAN of a compound with moments on an open d shell can be several times too narrow."]}, "run_times": {"this_property": ["Drawing of randomly displaced supercells: 2 s on 4 vCPUs (AMD EPYC).", "r²SCAN single point, 104 runs (spin-polarised): from 36 s (42 atoms, 36 k-points) to 5.5 min (70 atoms, 72 k-points) on 16 vCPUs, summing to 2.8 h.", "PBEsol+U single point, 4 runs (14 atoms, spin-polarised): from 12 s (36 k-points, light settings) to 21 s (60 k-points) on 4 vCPUs (AMD EPYC), summing to 65 s.", "PBEsol+U single point, 2 runs (14 atoms, spin-polarised): 18 s (256 k-points) and 36 s (252 k-points) on 16 vCPUs (AMD EPYC).", "PBEsol+U search for the lowest filling of the orbitals, 2 runs (14 atoms, 16 k-points, spin-polarised, light settings): 9 to 18 s each on 4 vCPUs (AMD EPYC).", "PBEsol+U relaxation (14 atoms, 5×5×5 k-mesh, spin-polarised, 7 steps): 30 s on 16 vCPUs (AMD EPYC).", "PBEsol+U single point with band energies, 3 runs (14 atoms, 252 k-points, spin-polarised): from 22 s (bands at 69 k-points) to 42 s (bands at 423 k-points) on 16 vCPUs (AMD EPYC), summing to 88 s.", "PBEsol+U DFPT permittivity and Born charges with their ground state (14 atoms, 252 k-points, 640-point k-mesh for the field's response in a reduced basis, spin-polarised): 7.4 min on 32 vCPUs (AMD EPYC).", "phono3py and FourPhonon, phonon Boltzmann transport with three-phonon scattering and randomly sampled four-phonon processes, after a fit of force constants to given forces (14 atoms, 630 three-phonon q-points): 6.8 min on 16 vCPUs (AMD EPYC).", "Together these used 51 vCPU-hours."]}}